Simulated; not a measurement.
{"fragment": "cyclo[CH(SiH2)CHCHCHCH]", "formula": "SiC5H7", "face": "NiSi₂(111)", "about": "Part of a network of reactions for the thermal atomic layer deposition of NiSi2 on itself. The slab was cut from the crystal at rev-vdW-DF2's lattice (a = 5.437 Å), and is 10.9 Å thick, with its lowest 50% of atoms held and Si outermost. In rev-vdW-DF2 it had the lowest surface energy of 18 endings of 9 low-index faces that aren't polar, each in its smallest cell, at chemical potentials midway between those of the film's equilibria with its two neighbouring solids. In rev-vdW-DF2's tests of this slab with Cl, CO and an adatom, a finer k-mesh than the energies' moved an energy of adsorption by up to 0.02 eV (2.5%), a wider cell (where the site was the same) by 0.009 eV (1.1%), and more held layers by 0.01 eV (1.2%), where the percentages are of those energies' mean size.", "method": "Plane-wave PAW DFT. rev-vdW-DF2 made the structures and vibrations, from starts that learned potentials proposed, and r²SCAN+rVV10, optB88-vdW and RPBE are single points on those structures. optB88-vdW is close kin to rev-vdW-DF2, so their agreement shows little, and RPBE has no dispersion, so it binds large fragments too weakly. A star marks what is adsorbed. Each fragment is alone in its cell on a clean face, where a film that grows is crowded and rough. Energies are electronic, with no zero-point energy unless they say so. The slab is Ni36Si72, with its lowest 54 atoms held, in a cell of 1.15 nm² by 27.5 Å, with a dipole correction. Its k-mesh is 2×2 shifted for structures and 3×3 shifted for energies, which are extrapolated from a Gaussian smearing of 0.2 eV. Each energy had a search for lower electronic states. rev-vdW-DF2's also tested for a magnet, and the other methods have spin only where it found one. Free molecules and solids were relaxed in rev-vdW-DF2 too, in cells and meshes of their own, and each method has one cutoff for them and the slab. Atoms count as bonded within 1.22 times the sum of their covalent radii plus 0.1 Å, and hollows of different stacking aren't told apart. Wavenumbers are with the slab held still, so by the reduced mass the stretch of a bond to one of its atoms is too low, by up to about half where that atom is much the lighter.", "search": "The learned potential PET-MAD relaxed 112 starts, which were made by docking it at random sites. It then tried 96 changes to the lowest. Another learned potential relaxed 144 more starts. DFT relaxed 2 of the proposed structures.", "known_errors": ["Against 9 binding energies of H, O and small molecules on Ru, Rh and Ir, derived from measurements, the mean absolute error was 0.33 eV (29% of the mean size) in rev-vdW-DF2, 0.49 (43%) in r²SCAN+rVV10, 0.33 (29%) in optB88-vdW and 0.29 (25%) in RPBE. In rev-vdW-DF2, all of them were too strong. RPBE's error is mostly that of NH₃ and two alkanes, which it binds too weakly or not at all. In rev-vdW-DF2, 7 differences between them of over 0.2 eV (0.61 on average) were 25% off, and 100% had the right sign. So rev-vdW-DF2 missed our pass mark (0.2 eV and 25%, with differences under 50% off and 85% right in sign). Trends between faces are barely tested. No measured case had a halogen, a precursor or a large ligand, or was on Mo or a compound.", "A random 75 early fragments were searched again, about three times as hard and from another seed. In rev-vdW-DF2 that found a state over 0.1 eV lower (3% of a mean formation energy) in 6 of them, by at most 0.8 eV. The larger ones among them had had about 50 to 65 starts on PET-MAD, where later ones have 112."], "first_starts_that_became_something_else_on_PET-MAD": {"cyclo[CH(SiH)CHCHCHCH]* + H*": 11, "[CH]1[CH][CH]2[SiH2][CH]2[CH]1*": 10, "(Cp)* + SiH2*": 2, "[CH]1[CH][CH]2[CH]3[CH]1[SiH2]23*": 1, "others": 1}, "formation_energy_eV": {"reaction": "SiH4(g) + 5 CH4(g) → cyclo[CH(SiH2)CHCHCHCH]* + 8.5 H2(g)", "rev-vdW-DF2": 4.47, "r²SCAN+rVV10": 5.0, "optB88-vdW": 4.42, "RPBE": 6.34, "range": "1.92 eV, 38% of their mean size (0.58 eV without RPBE)", "signs": "agree"}, "in_rev-vdW-DF2": {"bonded": "Si to 1 Si; C to 1 Si (×2)", "bonds_to_the_slab_Å": {"Si1–Si(s)": [2.31], "C6–Si(s)": [2.01], "C12–Si(s)": [2.01]}, "own_bonds_Å": {"Si1–H2": 1.5, "Si1–H3": 1.5, "Si1–C4": 1.9, "C4–C6": 1.56, "C6–C8": 1.5, "C8–C10": 1.36, "C4–C12": 1.56, "C10–C12": 1.5}, "bader_charge_e": -0.89, "bader_charges_e": {"Si1": 2.05, "C4": -0.64, "C6": -0.52, "C8": -0.06, "C10": -0.06, "C12": -0.52}, "work_function_eV": {"clean": 4.74, "with_it": 4.33}, "largest_move_of_a_slab_atom_Å": 0.2, "poses_and_their_eV_above_it_on_the_structures_mesh": [["Si to 1 Si; C to 1 Si (×2)", 0.0], ["Si to 1 Si; C to 1 Si (×2)", 0.06]], "structure_Å": "Si1 0.00 0.00 2.16; H2 -0.17 1.32 2.86; H3 1.07 -0.79 2.86; C4 -1.62 -0.95 2.39; H5 -1.64 -0.96 3.50; C6 -3.02 -0.34 2.04; H7 -3.23 0.58 2.61; C8 -3.91 -1.49 2.37; H9 -4.98 -1.39 2.53; C10 -3.23 -2.66 2.37; H11 -3.67 -3.65 2.53; C12 -1.79 -2.46 2.04; H13 -1.09 -3.10 2.60; Si(s) 0.52 0.29 -0.08; Si(s) -3.26 0.19 0.12; Si(s) -1.46 -2.94 0.12"}, "run_times": ["a search for a fragment's poses with the learned potential PET-MAD (121 atoms): 1,168 s on 16 vCPUs (AMD EPYC).", "relaxations with a learned potential, and not DFT (121 atoms): 23 s on one shared H100.", "rev-vdW-DF2 relaxation of a slab, 3 runs (108 to 121 atoms): 33 to 149 s each on 16 vCPUs (AMD EPYC, Intel Xeon).", "rev-vdW-DF2 single point on a slab, with a search for lower electronic states, 3 runs (108 to 121 atoms): 26 to 417 s each on 16 vCPUs (AMD EPYC).", "r²SCAN+rVV10 single point on a slab, with a search for lower electronic states, 2 runs (108 to 121 atoms): 128 to 251 s each on 16 vCPUs (AMD EPYC).", "optB88-vdW single point on a slab, with a search for lower electronic states, 2 runs (108 to 121 atoms): 47 to 53 s each on 16 vCPUs (AMD EPYC).", "RPBE single point on a slab, with a search for lower electronic states, 2 runs (108 to 121 atoms): 45 to 85 s each on 16 vCPUs (AMD EPYC).", "rev-vdW-DF2 force constants of an adsorbate by finite differences in the DFT code, 3 runs (121 atoms): 628 to 644 s each on 16 vCPUs (AMD EPYC)."]}